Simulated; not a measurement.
{"formula": "Sr2C2At", "space_group": "C2/c", "property": "electric field gradients and quadrupole couplings", "method": {"name": "r²SCAN+rVV10", "program": "dft", "known_error": "In our tests on 74 crystals, 83 quadrupole couplings of various elements lay typically 10% from the measured ones, and within 25% four times in five, though small ones can be far off."}, "notes": ["The gradients are for atoms at rest. Vzz is the tensor's principal value of largest size. A coupling is the size of eQVzz/h, for the isotope's tabulated quadrupole moment Q (Stone, IAEA, INDC(NDS)-0833, 2021).", "Spin–orbit coupling is left out, which can move the gradients at and beside At. In our tests it moved some heavy elements' by next to nothing, and Bi's in Bi₂Se₃ by over half.", "We haven't compared a gradient at At with measurement, so the known error doesn't cover it.", "The remaining notes are on the crystal's structure and ground state.", "Nearly all the compounds of At from which the hull is built are copies of like elements' compounds, so a missing competing phase is likelier than usual.", "Spin–orbit coupling, left out unless a result names it, is strong in At. In our r²SCAN tests it raised four astatides' formation energies by 0.2 eV per At atom, lowered KAtF₄'s by as much, and narrowed the astatides' gaps by up to 0.9 eV."], "caution": "Some of these results are doubtful; see the notes after them.", "structure": {"cell": {"a": 15.989, "b": 4.487, "c": 7.523, "beta": 101.33}, "sites": [["Sr", "8f", 0.1568, 0.1846, 0.145], ["C", "8f", 0.2299, 0.3567, 0.53], ["At", "4e", 0, 0.7108, 0.25]], "relaxed_in": "r²SCAN+rVV10", "starting_structure": "a guess, made by putting other elements into another crystal's structure, with its cell estimated from like compounds, by learned potentials and a fit to DFT's volumes"}, "values": {"sites": {"Sr": {"Vzz_1e21_V_per_m2": -5.07, "asymmetry": 0.29, "Vzz_axis": "towards a neighbouring C", "isotope": "87Sr", "quadrupole_coupling_size_MHz": 37.4, "highest_NQR_line_MHz": 6.19}, "C": {"Vzz_1e21_V_per_m2": -6.09, "asymmetry": 0.11}, "At": {"Vzz_1e21_V_per_m2": 15.4, "asymmetry": 0.55}}}, "ground_state": {"method": "r²SCAN+rVV10", "program": "dft", "energy_above_hull_meV_per_atom": 0, "magnetic_order": "none"}, "notes_on_the_results": {"notes": ["At C and At, a coarser mesh of k-points may change the gradient by up to a quarter, or by 0.04 × 10²¹ V/m² where it is small."]}, "run_times": {"this_property": ["r²SCAN+rVV10 single point with electric field gradients, 2 runs (10 atoms): 39 s (756 k-points) and 96 s (1,728 k-points) on 16 vCPUs (Intel Xeon)."]}}